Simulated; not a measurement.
{"formula": "Ac2HgF8", "space_group": "C2/m", "property": "relaxed structure and formation energy", "method": {"name": "r²SCAN", "program": "our DFT code", "known_error": "On oxides and halides in our tests, it missed measured formation enthalpies by 0.07 eV per atom and volumes by 1% on average."}, "notes": ["A learned potential took the relaxation's first steps, and DFT finished it. No distortion of lower symmetry was looked for, except any that an order of spins or orbitals brings, so the crystal may be unstable against one.", "The values with spin–orbit coupling rest on a further run, with no atom moved. All the others leave it out. In our tests on six compounds, our DFT code and VASP differed by 0.01 eV per atom on average in the coupling's effect on the formation energy.", "The hull is built from a list of measured and predicted phases of these elements, in the same method. Most of those were relaxed by a learned potential and then loosely by DFT, which in a few left the potential's cell as it was.", "A label such as F1 counts that element's sites, in the structure's order.", "The formation energy is relative to solid Hg, fcc Ac and F₂ molecules.", "Our list of phases has no other structure of this formula, so none was compared.", "Actinium has no stable isotope, so this crystal is radioactive.", "The gap of a halide in r²SCAN is typically 25 to 35% too narrow, by our tests.", "With spin–orbit coupling a gap in r²SCAN is usually too narrow, so it needn't be nearer the real one than the gap without."], "values": {"formation_energy_eV_per_atom": -3.732, "energy_above_hull_meV_per_atom": 37, "cohesive_energy_eV_per_atom": 5.05, "band_gap_eV": 4.05, "gap_is_direct": false, "least_direct_gap_eV": 4.36, "density_g_per_cm3": 8.33, "volume_Å3_per_atom": 14.61, "magnetic_order": "none", "formation_energy_with_spin_orbit_eV_per_atom": -3.721, "band_gap_with_spin_orbit_eV": 3.93, "least_direct_gap_with_spin_orbit_eV": 4.17, "dimensions_of_bonding": 3, "is_polar": false, "nearest_neighbours_Å": {"Hg–F": 2.17, "Ac–F": 2.47}, "neighbours": {"Hg": "8 F (2 at 2.17 and 6 at 2.55 Å, the nearest two 180° apart)", "Ac": "10 F at 2.47 to 2.76 Å [1 more F at 3.35 Å]", "F1": "1 Hg at 2.17 Å and 2 Ac at 2.54 Å", "F2": "1 Hg at 2.55 Å and 3 Ac (1 at 2.60 and 2 at 2.64 Å)", "F3": "3 Ac (1 at 2.47 and 2 at 2.71 Å)", "F4": "2 Ac at 2.49 and 2.76 Å and 2 Hg at 2.55 Å"}, "lowest_mixture_of_other_formulas": [{"formula": "AcF3", "space_group": "P6_3cm", "share_of_atoms": 0.727, "formation_energy_eV_per_atom": -4.577, "structure_is_by_analogy": true}, {"formula": "HgF2", "space_group": "Fm-3m", "share_of_atoms": 0.273, "formation_energy_eV_per_atom": -1.614, "structure_is_from": "the Materials Project"}], "energy_above_that_mixture_meV_per_atom": 37}, "structure": {"cell": {"a": 14.52, "b": 4.233, "c": 5.654, "beta": 112.35}, "sites": [["Hg", "2a", 0, 0, 0], ["Ac", "4i", 0.3353, 0, 0.3367], ["F", "4i", 0.0974, 0, 0.7885], ["F", "4i", 0.1645, 0, 0.3848], ["F", "4i", 0.2848, 0, 0.8676], ["F", "4i", 0.4872, 0, 0.7365]], "relaxed_in": "r²SCAN", "before_relaxation": {"source": "a calculated one from the Alexandria database", "space_group": "C2/m", "cell": {"a": 14.859, "b": 4.222, "c": 5.76, "beta": 112.36}, "sites": [["Hg", "2a", 0, 0, 0], ["Ac", "4i", 0.3345, 0, 0.3356], ["F", "4i", 0.0944, 0, 0.7785], ["F", "4i", 0.1693, 0, 0.39], ["F", "4i", 0.2817, 0, 0.8752], ["F", "4i", 0.4819, 0, 0.7345]]}}, "notes_on_the_results": {"notes": ["Through its 8 F, Hg shares edges with 2 Hg and 8 Ac, and corners with 2 Ac. Through its 10 F, Ac shares faces with 2 Ac, edges with 4 Hg and 5 Ac, and a corner with 1 Hg.", "No moments survive from a start with parallel spins.", "The band gap is indirect, from the zone-boundary point k = (0.5, 0.5, −0.5) to Γ. The least direct gap lies at a point near k = (0.09, 0, 0.1). Here k is in the reciprocal axes of the conventional cell."]}, "run_times": {"relaxation_and_ground_state": ["The learned potential PET-MAD, first guess at the structure, which DFT may not use (11 atoms): 15 s on 4 vCPUs (AMD EPYC).", "Our DFT code, r²SCAN single point, 3 runs (11 atoms): from 14 s (48 k-points) to 42 s (64 k-points, spin-polarised) on 4 vCPUs (Intel Xeon), summing to 93 s.", "Our DFT code, r²SCAN relaxation (11 atoms, 64 k-points, 9 steps): 79 s on 4 vCPUs (Intel Xeon).", "Our DFT code, r²SCAN single point with band energies, 3 runs (11 atoms, 64 k-points): from 12 s (bands at 11 k-points) to 32 s (bands at 111 k-points) on 4 vCPUs (Intel Xeon), summing to 60 s.", "Our DFT code, r²SCAN+SOC single point with band energies, 2 runs (11 atoms, 48 k-points): 34 s (bands at 13 k-points) and 3.5 min (with a search for the band edges over many further k-points) on 16 vCPUs (Intel Xeon).", "Together these used 81 vCPU-minutes."]}}